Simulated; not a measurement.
{"formula": "Sr2YMn2AlO7", "space_group": "Ima2", "property": "magnetic ground state among collinear orders", "method": {"name": "r²SCAN+U (U = 1.7 eV on Mn)", "program": "dft", "known_error": "On oxides and halides with a U in our tests, it told rightly whether a magnet has a net moment or is an antiferromagnet in 158 of 184, missed measured ordered moments by 0.3 μB on average, and gave an order to 10 of 11 that really have none. Its competing phases and elements may have used any of our builds. Put on one zero, their energies agreed within 0.13 meV per atom in nine of ten, but about one magnetic run in fifty ended in another state."}, "notes": ["The moments are spins alone, and a site's is that within a sphere whose radius is about 0.4 of its atom's shortest bond.", "A label such as O4 counts that element's sites, in the structure's order.", "In our tests on oxides of divalent Mn or Ni, the gap in r²SCAN with a U was mostly too narrow, by up to 1.8 eV."], "caution": "Some of these results are doubtful; see the notes after them.", "values": {"magnetic_order": "antiferromagnetic", "kind_of_order_is_decided_in_this_method": true, "net_moment_μB_per_formula_unit": 0.0, "site_moments_μB": {"Mn": [4.0, -4.0], "O4": [0.03, -0.03]}, "list_of_orders": [{"order": "the ground state's order (spins opposed in all of the Mn–Mn pairs at 3.67 Å, all at 4.04 Å, all at 4.08 Å and all at 7.29 Å)", "energy_meV_per_magnetic_atom": -71}, {"order": "spins opposed in all of the Mn–Mn pairs at 3.67 Å, all at 4.04 Å, all at 4.08 Å and none at 7.29 Å", "energy_meV_per_magnetic_atom": -71}, {"order": "spins opposed in none of the Mn–Mn pairs at 3.67 Å, all at 4.04 Å, all at 4.08 Å and all at 7.29 Å", "energy_meV_per_magnetic_atom": -55}, {"order": "spins opposed in all of the Mn–Mn pairs at 3.67 Å, half at 4.04 Å, half at 4.08 Å and all at 7.29 Å", "energy_meV_per_magnetic_atom": -55}, {"order": "parallel spins", "energy_meV_per_magnetic_atom": 0}]}, "structure": {"cell": {"a": 21.863, "b": 5.818, "c": 5.625}, "sites": [["Sr", "8c", 0.1553, 0.0245, 0], ["Y", "4a", 0, 0, -0.0101], ["Mn", "8c", 0.0827, 0.502, 0.002], ["Al", "4b", 0.25, 0.5773, 0.9764], ["O", "4b", 0.25, 0.6821, 0.6758], ["O", "8c", 0.0634, 0.2081, 0.2146], ["O", "8c", 0.0729, 0.7006, 0.3021], ["O", "8c", 0.1805, 0.064, 0.5177]], "relaxed_in": "r²SCAN+U (U = 1.7 eV on Mn)", "starting_structure": "a calculated one from the Materials Project"}, "ground_state": {"method": "r²SCAN+U", "program": "dft", "energy_above_hull_meV_per_atom": 49}, "notes_on_the_results": {"notes": ["By their coarse meshes of k-points, the list's energies can be several meV off.", "Spins are opposed in all of the Mn–Mn pairs at 3.62 Å and in all at 4.03 Å. The pairs that O bridges at over 140° are Mn–O–Mn at 4.03 Å (155°) and 4.06 Å (151°), all opposed.", "This is the lowest state found from 12 collinear starts. The list's distances and energies, per Mn, are from rougher runs with fewer k-points, on the structure relaxed from parallel spins. With the two compared states relaxed and with the full k-points, this state lies 75 meV per Mn below parallel spins. The list leaves out further states, from −55 up."]}}